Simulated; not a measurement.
{"formula": "CsSc(SeO3)2", "space_group": "Pnma", "property": "effective masses", "method": {"name": "r²SCAN without spin–orbit coupling or phonons, as the bare bands' conductivity masses, averaged over each edge's carriers at 300 K", "program": "The DFT code and BoltzTraP2 26.3.1", "known_error": "We have no test on bands as narrow as its holes', whose masses depend strongly on the functional, and whose real carriers often hop as small polarons, while in our tests the electrons' masses of 12 semiconductors were 8% off HSE06's."}, "notes": ["A carrier's mass is the harmonic mean over directions.", "The distance to the next band is the least at one k-point, among the states within 0.1 eV of the edge.", "Coordinates of k are in the reciprocal axes of the conventional cell.", "The remaining notes are on the crystal's structure and ground state.", "The gap in r²SCAN is typically 20 to 30% too narrow, by our tests."], "structure": {"cell": {"a": 17.629, "b": 5.629, "c": 7.015}, "sites": [["Cs", "4c", 0.1064, 0.25, 0.1299], ["Sc", "4c", 0.3705, 0.25, 0.1465], ["Se", "4c", 0.0314, 0.25, 0.6091], ["Se", "4c", 0.2505, 0.25, 0.5844], ["O", "4c", 0.315, 0.25, 0.405], ["O", "4c", 0.4348, 0.25, 0.8848], ["O", "8d", 0.0524, 0.0139, 0.7518], ["O", "8d", 0.1953, 0.0164, 0.5209]], "relaxed_in": "r²SCAN", "starting_structure": "a measured one from the Crystallography Open Database"}, "values": {"electron_mass_mₑ": 2.7, "electron_masses_by_direction_mₑ": {"along b": 1.4, "along a": 3.8, "along c": 8.2}, "electron_density_of_states_mass_mₑ": 7.9, "effective_density_of_conduction_states_at_300_K_per_cm3": 5.6e+20, "conduction_bottom_at": "zone-boundary point k = (0, 0.5, 0.5)", "distance_to_the_next_conduction_band_eV": 0.0, "hole_mass_mₑ": 11, "hole_masses_by_direction_mₑ": {"along a": 7.9, "along c": 12, "along b": 18}, "hole_density_of_states_mass_mₑ": 15, "effective_density_of_valence_states_at_300_K_per_cm3": 1.4e+21, "valence_top_at": "near k = (0, 0.25, 0.27)", "distance_to_the_next_valence_band_eV": 0.0}, "ground_state": {"method": "r²SCAN", "program": "dft", "energy_above_hull_meV_per_atom": 0, "magnetic_order": "none"}, "notes_on_the_results": {"notes": ["Two bands meet at the conduction bottom, to within 5 meV."]}, "run_times": {"this_property": ["r²SCAN single point with band energies, 6 runs (40 atoms, 16 k-points): from 20 s (bands at 24 k-points) to 2.0 min (bands at 320 k-points) on 16 vCPUs, summing to 8.2 min.", "r²SCAN single point with band energies (40 atoms, 16 k-points, bands at 2 k-points): 23 s on 4 vCPUs (AMD EPYC).", "BoltzTraP2, band interpolation and Boltzmann transport (40 atoms, 20 bands, 571 irreducible k-points): 13 s on 4 vCPUs (AMD EPYC).", "Together these used 2.2 vCPU-hours."]}}